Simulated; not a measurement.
{"formula": "CaAg3Ni4O12", "space_group": "Im-3", "property": "relaxed structure and formation energy", "method": {"name": "r²SCAN+U (U = 2.4 eV on Ni)", "program": "dft", "known_error": "On oxides and halides with a U in our tests, it missed measured formation enthalpies by 0.03 eV per atom and volumes by 1% on average. Its competing phases and elements may have used any of our builds. Put on one zero, their energies agreed within 0.13 meV per atom in nine of ten, but about one magnetic run in fifty ended in another state."}, "notes": ["A learned potential took the relaxation's first steps, and DFT finished it. No distortion of lower symmetry was looked for, except any that an order of spins or orbitals brings, so the crystal may be unstable against one.", "The hull is built from a list of measured and predicted phases of these elements, in the same method. Most of those were relaxed by a learned potential and then loosely by DFT, which in a few left the potential's cell as it was.", "The energies of the metals with a U, and of O₂, F₂ and Cl₂, each have a shift that is fitted to measured formation enthalpies.", "The states at the Fermi level are averaged over about 0.1 eV.", "The formation energy is relative to fcc Ag, fcc Ca, Ni's fitted energy and O₂'s fitted energy.", "Our list of phases has no other structure of this formula, so none was compared.", "r²SCAN+U can choose the wrong magnetic order, or give one to a crystal that really has none."], "caution": "Some of these results are doubtful; see the notes after them.", "structure": {"cell": {"a": 7.356}, "sites": [["Ag", "6b", 0, 0.5, 0.5], ["Ca", "2a", 0, 0, 0], ["Ni", "8c", 0.25, 0.25, 0.25], ["O", "24g", 0, 0.1826, 0.2977]], "relaxed_in": "r²SCAN+U (U = 2.4 eV on Ni)", "before_relaxation": {"source": "a calculated one from the Open Quantum Materials Database", "space_group": "Im-3", "cell": {"a": 7.347}, "sites": [["Ag", "6b", 0, 0.5, 0.5], ["Ca", "2a", 0, 0, 0], ["Ni", "8c", 0.25, 0.25, 0.25], ["O", "24g", 0, 0.1841, 0.2965]]}}, "values": {"formation_energy_eV_per_atom": -0.9, "energy_above_hull_meV_per_atom": 46, "band_gap_eV": 0.0, "states_at_fermi_level_per_eV_per_atom": 0.2, "unenhanced_sommerfeld_coefficient_mJ_per_K2_per_mol_of_atoms": 0.46, "density_g_per_cm3": 6.6, "volume_Å3_per_atom": 9.95, "magnetic_order": "ferromagnetic", "kind_of_order_is_decided_in_this_method": true, "net_moment_μB_per_formula_unit": 3.0, "dimensions_of_bonding": 3, "is_polar": false, "nearest_neighbours_Å": {"Ni–O": 1.94, "Ag–O": 2.0, "Ca–O": 2.57}, "neighbours": {"Ag": "8 O (4 at 2.00 and 4 at 2.77 Å) [AgO₄ square, angles 84 to 96°; 4 more O at 3.20 Å]", "Ca": "12 O at 2.57 Å [CaO₁₂ icosahedron]", "Ni": "6 O at 1.94 Å [NiO₆ octahedron]", "O": "2 Ni at 1.94 Å, 2 Ag at 2.00 and 2.77 Å and 1 Ca at 2.57 Å"}, "shortest_distances_of_other_pairs_Å": {"Ag–Ni": 3.19, "Ca–Ni": 3.19, "Ag–Ag": 3.68, "Ag–Ca": 3.68, "Ni–Ni": 3.68}, "lowest_mixture_of_other_formulas": [{"formula": "CaAg2O4", "space_group": "I4_1/a", "share_of_atoms": 0.35, "formation_energy_eV_per_atom": -1.197, "structure_is_from": "the Materials Project"}, {"formula": "Ni7O8", "space_group": "Fm-3m", "share_of_atoms": 0.321, "formation_energy_eV_per_atom": -1.166, "structure_is_from": "our own calculations"}, {"formula": "AgNiO2", "space_group": "P6_3/mmc", "share_of_atoms": 0.2, "formation_energy_eV_per_atom": -0.76, "structure_is_from": "the Materials Project"}, {"formula": "O2", "share_of_atoms": 0.129}], "energy_above_that_mixture_meV_per_atom": 46}, "notes_on_the_results": {"notes": ["Through its 8 O, Ag shares edges with 4 Ag, 2 Ca and 8 Ni, and corners with 4 Ca. Through its 12 O, Ca shares faces with 8 Ni, edges with 6 Ag, and corners with 12 Ag. Through its 6 O, Ni shares faces with 2 Ca, edges with 6 Ag, and corners with 6 Ni (Ni–O–Ni 143°).", "Occupations of the d shells' natural orbitals, out of 1 for each spin, with U = 2.4 eV on Ni: Ni, majority 1.00, 0.99 × 2, 0.81 × 2 and minority 1.00, 0.99 × 2, 0.27 × 2.", "The electrons with a U may settle in several states, and this is the lowest that a search found in this cell.", "The crystal comes out as a metal with its U, which suits insulators: a U favours moments, and an order of charges or orbitals that would open a gap can be missed."]}, "run_times": {"relaxation_and_ground_state": ["The learned potential PET-OMat, first guess at the structure, which DFT may not use (20 atoms): 13 s on 4 vCPUs (AMD EPYC).", "r²SCAN+U single point, 21 runs (20 atoms): from 10 s (3×3×3 k-mesh, spin-polarised, light settings) to 69 s (4×4×4 k-mesh, spin-polarised) on 4 vCPUs (Intel Xeon), summing to 12 min.", "r²SCAN+U single point, 13 runs (spin-polarised): from 5 s (20 atoms, 256 k-points, light settings) to 4.2 min (80 atoms, 144 k-points) on 16 vCPUs, summing to 15 min.", "r²SCAN+U search for the lowest filling of the orbitals, 3 runs (20 atoms, 3×3×3 k-mesh, spin-polarised, light settings): 22 to 24 s each on 4 vCPUs (Intel Xeon), summing to 69 s.", "r²SCAN+U relaxation, 5 runs (spin-polarised): from 29 s (20 atoms, 6×6×6 k-mesh, 7 steps) to 3.5 min (80 atoms, 144 k-points, 5 steps) on 16 vCPUs, summing to 11 min.", "r²SCAN+U single point with band energies, 2 runs (20 atoms, 8×8×8 k-mesh, spin-polarised): 7 s (bands at 2 k-points) and 53 s (bands at 90 k-points) on 16 vCPUs.", "Together these used 8.0 vCPU-hours."]}}